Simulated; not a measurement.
{"formula": "La6RhSe3S2", "space_group": "C2/m", "property": "Bader charges", "method": {"name": "r²SCAN+rVV10, with Bader's analysis of the density", "program": "our DFT code", "known_error": "In our tests on over 100 crystals, our DFT code's and VASP's mean charges of an element differed by 0.01 e in the median, and by about 0.3 e at most, in perchlorates, where our DFT code's match a calculation with all the electrons."}, "notes": ["Sites are numbered by element in the order of the structure's list, and are given only where an element's atoms differ by 0.05 e or more.", "A Bader charge is not an oxidation state: in a salt it's usually smaller, and in an alloy it also counts how the atoms share the space.", "Our own script averages the atoms' charges, and gives any maximum of the density on a bond between two like atoms of a non-metal or metalloid to those atoms.", "Electrons between the atoms, as in an electride, count as an atom's unless the density has a maximum there."], "structure": {"cell": {"a": 18.641, "b": 4.192, "c": 8.541, "beta": 103.76}, "sites": [["La", "4i", 0.1643, 0, 0.0904], ["La", "4i", 0.1695, 0, 0.575], ["La", "4i", 0.4977, 0, 0.7672], ["Rh", "2a", 0, 0, 0], ["Se", "2c", 0, 0, 0.5], ["Se", "4i", 0.3321, 0, 0.1683], ["S", "4i", 0.3326, 0, 0.666]], "relaxed_in": "r²SCAN+rVV10", "starting_structure": "a calculated one from the Alexandria database"}, "values": {"mean_charges_e": {"La": 1.55, "Rh": -1.85, "Se": -1.44, "S": -1.56}, "charges_of_unlike_sites_e": {"La1": 1.57, "La2": 1.58, "La3": 1.5}, "mean_basin_volumes_Å3": {"La": 22.9, "Rh": 31.9, "Se": 32.6, "S": 28.4}}, "ground_state": {"method": "r²SCAN+rVV10", "program": "our DFT code", "energy_above_hull_meV_per_atom": 24, "magnetic_order": "none"}, "run_times": {"this_property": ["Our DFT code, r²SCAN+rVV10 single point with Bader charges (12 atoms, 288 k-points): 26 s on 16 vCPUs (AMD EPYC)."]}}